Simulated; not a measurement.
{"formula": "Sc3ZrZn8", "space_group": "P3m1", "property": "plasma frequency and Fermi velocity", "method": {"name": "r²SCAN", "program": "The DFT code and BoltzTraP2 26.3.1", "known_error": "In our tests on 28 metals, its plasma frequencies missed the measured ones by 13% in the median and were mostly too high, most of all in the magnets Fe and FeSn, at 1.7 and 2.6 times the measured."}, "notes": ["BoltzTraP2 interpolated the bands from 316 irreducible k-points. The sums over the Fermi surface are at 300 K, without spin–orbit coupling. The plasma frequency is Drude's, unscreened. All electrons are taken to have one mean free path λ, which isn't calculated. Correlations that make electrons heavier are left out.", "These are the figures of the magnetic order that is given, and can change much with that order.", "The remaining notes are on the crystal's structure and ground state.", "r²SCAN can give a metal moments that are too large, or that the real one lacks, and can choose the wrong order."], "values": {"plasma_frequency_eV": 3.17, "rms_fermi_velocity_1e5_m_per_s": 3.38, "resistivity_times_mean_free_path_1e-16_ohm_m2": 17.7, "lowest_plasma_frequency_eV": 3.01, "highest_plasma_frequency_eV": 3.24, "resistivity_times_mean_free_path_along_best_axis_1e-16_ohm_m2": 17.3, "resistivity_times_mean_free_path_along_worst_axis_1e-16_ohm_m2": 17.8, "spin_polarisation_of_current_percent": -27}, "structure": {"cell": {"a": 5.224, "c": 8.41}, "sites": [["Sc", "1a", 0, 0, 0], ["Sc", "1a", 0, 0, 0.3782], ["Sc", "1b", "1/3", "2/3", 0.5087], ["Zr", "1b", "1/3", "2/3", 0.8756], ["Zn", "1c", "2/3", "1/3", 0.4385], ["Zn", "1c", "2/3", "1/3", 0.9385], ["Zn", "3d", 0.4956, 0.5044, 0.1893], ["Zn", "3d", 0.8371, 0.1629, 0.6902]], "relaxed_in": "r²SCAN", "starting_structure": "a calculated one from the Alexandria database"}, "ground_state": {"method": "r²SCAN", "program": "dft", "energy_above_hull_meV_per_atom": 26, "magnetic_order": "ferromagnetic"}, "notes_on_the_results": {"notes": ["The plasma frequency is 3.24 eV in the ab plane and 3.01 along c, with a root mean square of 3.17.", "The resistivity times λ is 17.8 × 10⁻¹⁶ Ω m² in the ab plane and 17.3 along c, with a harmonic mean of 17.7.", "The mean plasma frequency is 1.92 eV for the majority spin and 2.52 eV for the minority spin, which add in squares. In these sums the two spins have 0.26 and 0.30 states per eV and atom, with root-mean-square velocities of 2.99 and 3.68 × 10⁵ m/s. With one relaxation time, the current's spin polarisation is 27%, in favour of the minority spin."]}, "run_times": {"this_property": ["r²SCAN single point with band energies, 5 runs (12 atoms, 450 k-points, spin-polarised): from 42 s (bands at 147 k-points) to 79 s (bands at 320 k-points) on 16 vCPUs, summing to 4.6 min.", "BoltzTraP2, band interpolation and Boltzmann transport, 3 runs (12 atoms, 18 bands): from 6 s (54 irreducible k-points) to 8 s (147 irreducible k-points) on 4 vCPUs (AMD EPYC), summing to 20 s.", "Together these used 75 vCPU-minutes."]}}